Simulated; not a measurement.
{"formula": "PuMgRuRh", "space_group": "F-43m", "property": "magnetic ground state among collinear orders", "method": {"name": "r²SCAN", "program": "dft", "known_error": "On compounds of Ce, Yb and the actinides in our tests, it told rightly whether a magnet has a net moment or is an antiferromagnet in 29 of 41, and gave moments to 30 of 43 that have no magnetic order."}, "notes": ["The moments are spins alone, and a site's is that within a sphere whose radius is about 0.4 of its atom's shortest bond.", "The values with spin–orbit coupling rest on a further run, with no atom moved and the spins started along c. All the others leave it out. A small change in an actinide's spin doesn't show that the coupling matters little.", "The polarisation is averaged over about 0.1 eV.", "A partly filled 5f shell has several states in r²SCAN, and a calculation can end in one that is up to 0.1 eV per atom above the lowest, with another gap and another ranking of the magnetic orders. In our tests, r²SCAN's volumes for metals with moments on plutonium ran from 6% too small to 10% too large.", "The moments on plutonium are the spins alone, without the orbital moment, which opposes the spin and is usually as large or larger. The real moments on plutonium, and their order, may be quite different, and in many such metals they vanish. With five 5f electrons plutonium's real moment is about 1 μB at most, and with six it is zero, so a larger spin here doesn't mean a larger real moment.", "The fillings of the 5f orbitals in these states weren't compared, so some of the difference between them may not be a coupling of the spins.", "DFT can miss strong correlation in the 5f bands of plutonium, so the real states at the Fermi level may be quite different.", "r²SCAN can give a metal moments that are too large, or that the real one lacks, and can choose the wrong order."], "caution": "Some of these results are doubtful; see the notes after them.", "structure": {"cell": {"a": 6.507}, "sites": [["Pu", "4a", 0, 0, 0], ["Mg", "4b", 0.5, 0.5, 0.5], ["Ru", "4c", 0.25, 0.25, 0.25], ["Rh", "4d", 0.75, 0.75, 0.75]], "relaxed_in": "r²SCAN", "starting_structure": "a calculated one from the Alexandria database"}, "values": {"magnetic_order": "ferromagnetic", "kind_of_order_is_decided_in_this_method": true, "net_moment_μB_per_formula_unit": 4.21, "magnetisation_T": 0.71, "site_moments_μB": {"Pu": 4.38, "Ru": -0.48, "Rh": -0.23}, "spin_polarisation_at_fermi_level_percent": 74, "with_spin_orbit": {"sizes_of_spin_moments_μB": {"Pu": 4.08, "Ru": 0.43, "Rh": 0.21}, "net_spin_moment_μB_per_formula_unit": 3.94}, "without_it_on_the_same_k_points": {"sizes_of_spin_moments_μB": {"Pu": 4.38, "Ru": 0.49, "Rh": 0.23}, "net_spin_moment_μB_per_formula_unit": 4.19}, "list_of_orders": [{"order": "parallel spins on Pu with Ru opposed", "energy_meV_per_magnetic_atom": 0}, {"order": "spins opposed in 1/4 of the Pu–Pu pairs at 4.60 Å and half at 6.51 Å", "energy_meV_per_magnetic_atom": 37}, {"order": "spins opposed in half of the Pu–Pu pairs at 4.60 Å and all at 6.51 Å", "energy_meV_per_magnetic_atom": 59}, {"order": "spins opposed in 2/3 of the Pu–Pu pairs at 4.60 Å and none at 6.51 Å", "energy_meV_per_magnetic_atom": 61}]}, "ground_state": {"method": "r²SCAN", "program": "dft", "energy_above_hull_meV_per_atom": 49}, "notes_on_the_results": {"notes": ["By their coarse meshes of k-points, the list's energies can be several meV off.", "The opposed moments on Ru are too small to count in the order's name, and over 0.5 μB they would make it ferrimagnetic.", "This is the lowest state found from six collinear starts. The list's distances and energies, per Pu, are from rougher runs with fewer k-points, on the structure relaxed from parallel spins. With the two compared states relaxed and with the full k-points, the best other state of short period (spins opposed in half of the pairs at 4.60 Å and all at 6.51 Å) lies 47 meV per Pu higher. An order that turns over less often, as with two layers up and two down, or unevenly, as with one spin in four, lies closer to parallel spins, at +21 meV per Pu with the full k-points, but isn't counted as the best other state. The list leaves out further states, from +64 up."]}}